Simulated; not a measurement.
{"series": "SiI3CH2CHCH2* → CH2CHCH2* + SiI3*, on the clean faces of conductors", "what_changes": "the face", "about": "These values are gathered from the members' own records, and the series may have further members that aren't given here. A pair of members is compared in the methods that have both. The methods disagree on it if two put it in opposite orders, each by more than any stated margin, and it's otherwise too close to tell if one is within that margin. Signs are counted likewise. A percentage is null where the mean size is within the margin. Agreement between methods doesn't show that they're right.", "quantities": [{"quantity": "the reaction's energy, in eV"}, {"quantity": "the barrier, as the rise from the reactants to the highest of them, the top and the products, in eV", "methods_and_checks": ["Plane-wave PAW DFT. rev-vdW-DF2 made the structures and vibrations, from starts that learned potentials proposed, and r²SCAN+rVV10, optB88-vdW and RPBE are single points on those structures. optB88-vdW is close kin to rev-vdW-DF2, so their agreement shows little, and RPBE has no dispersion, so it binds large fragments too weakly. A star marks what is adsorbed. Each fragment is alone in its cell on a clean face, where a film that grows is crowded and rough. Energies are electronic, with no zero-point energy unless they say so. Against 15 barriers of small molecules on Ru, Rh, Ir and NiAl, derived from measurements (three are those of functionals that match molecular beams, one of them RPBE), the mean absolute error was 0.41 eV (46% of the mean size) in rev-vdW-DF2, 0.50 (55%) in r²SCAN+rVV10, 0.35 (39%) in optB88-vdW and 0.16 (18%) in RPBE. On average rev-vdW-DF2 put the 7 from the gas 0.56 eV (77%) too low, the 5 splittings on the surface 0.29 eV (31%) too low and the 3 recombinations 0.28 eV (22%) too high. In rev-vdW-DF2, 29 differences between them of over 0.2 eV (0.87 on average) were 58% off, and 86% had the right sign. So rev-vdW-DF2 missed our pass mark (0.2 eV and 25%, with differences under 50% off and 85% right in sign). RPBE met it. Trends between faces are barely tested. No measured case had a halogen, a precursor or a large ligand, or was on Mo or a silicide."], "members": [{"member": "CoSi(100)", "note": "SiI3CH2CHCH2* is taken as it lands from the gas, with no full bond from its Si to the slab. A form with one may be much lower, and may be the one in which it lands on another face. ", "r²SCAN+rVV10": 1.29, "optB88-vdW": 1.03, "RPBE": 1.01}, {"member": "CoSi₂(110)", "note": "SiI3CH2CHCH2* is taken as it lands from the gas, with no full bond from its Si to the slab. A form with one may be much lower, and may be the one in which it lands on another face.", "rev-vdW-DF2": 1.18, "optB88-vdW": 1.22, "RPBE": 1.32}, {"member": "CoSi₂(111)", "note": "SiI3CH2CHCH2* is taken as it lands from the gas, with no full bond from its Si to the slab. A form with one may be much lower, and may be the one in which it lands on another face.", "rev-vdW-DF2": 1.17, "r²SCAN+rVV10": 1.47, "optB88-vdW": 1.12, "RPBE": 1.38}, {"member": "IrSi(011)", "note": "SiI3CH2CHCH2* is taken as it lands from the gas, with no full bond from its Si to the slab. A form with one may be much lower, and may be the one in which it lands on another face.", "rev-vdW-DF2": 0.8, "r²SCAN+rVV10": 1.03, "optB88-vdW": 0.74, "RPBE": 0.72}, {"member": "MnP-type RhSi(011)", "note": "SiI3CH2CHCH2* is taken as it lands from the gas, with no full bond from its Si to the slab. A form with one may be much lower, and may be the one in which it lands on another face.", "rev-vdW-DF2": 0.88, "r²SCAN+rVV10": 1.09, "optB88-vdW": 0.91, "RPBE": 1.0}, {"member": "NiSi(010)", "note": "On the lowest proposed path DFT couldn't converge this step's saddle, so the barrier is only an estimate, which may be too high or too low. SiI3CH2CHCH2* is taken as it lands from the gas, with no full bond from its Si to the slab. A form with one may be much lower, and may be the one in which it lands on another face. ", "rev-vdW-DF2": 0.65, "r²SCAN+rVV10": 0.77, "optB88-vdW": 0.66, "RPBE": 0.91}, {"member": "NiSi(111)", "note": "SiI3CH2CHCH2* is taken as it lands from the gas, with no full bond from its Si to the slab. A form with one may be much lower, and may be the one in which it lands on another face.", "rev-vdW-DF2": 1.28, "r²SCAN+rVV10": 1.53, "optB88-vdW": 1.25, "RPBE": 1.26}, {"member": "NiSi₂(111)", "note": "On the lowest proposed path DFT couldn't converge this step's saddle, so the barrier is only an estimate, which may be too high or too low. SiI3CH2CHCH2* is taken as it lands from the gas, with no full bond from its Si to the slab. A form with one may be much lower, and may be the one in which it lands on another face.", "r²SCAN+rVV10": 1.38, "RPBE": 0.96}, {"member": "PtSi(011)", "note": "On the lowest proposed path DFT couldn't converge this step's saddle, so the barrier is only an estimate, which may be too high or too low. SiI3CH2CHCH2* is taken as it lands from the gas, with no full bond from its Si to the slab. A form with one may be much lower, and may be the one in which it lands on another face. SiI3* has a pose 0.46 eV lower in rev-vdW-DF2 that counts as broken, though its Si–I distance is only 3.31 Å, so its energy depends on where a bond is taken to end. ", "r²SCAN+rVV10": 1.63, "optB88-vdW": 1.41, "RPBE": 1.37}, {"member": "δ-Ni₂Si(100)", "note": "SiI3CH2CHCH2* is taken as it lands from the gas, with no full bond from its Si to the slab. A form with one may be much lower, and may be the one in which it lands on another face.", "r²SCAN+rVV10": 1.21, "optB88-vdW": 0.99, "RPBE": 0.97}]}]}